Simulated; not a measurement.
{"material": "amorphous Tb₂O₃ on GaN", "family": "amorphous insulators on GaN and silicon carbide", "design": {"channel": "GaN", "host": "Tb", "guest": null, "share": 0.5, "nitrogen": 0}, "what": "one periodic stack of amorphous Tb₂O₃ and GaN(0001), with two interfaces", "formula": "Ga120Tb40H18N120O69", "method": "Quenched from the melt with the learned potential PET-MAD, and partly relaxed in r²SCAN (our DFT code) with the channel's inner planes held. The barriers use this stack's line-up, HSE06 edges for the channel, and dielectric-dependent PBE0 edges for the vibrating glass. The channel is two mirrored halves, whose backs are capped with hydrogen and face each other across a gap.", "check_against_measurements": {"summary": "Barriers for holes were compared with 18 photoemission values from three groups, mostly of simple oxides on GaN. A change of insulator within one group's values was 0.63 eV off, against 1.03 eV for predicting no change, but among the metal oxides alone it was hardly better than predicting no change. Barriers for electrons failed the same check (1.6 eV off, no better than no change), and oxynitrides, the interface's own dipole and the other properties are unchecked.", "properties": {"barrier for holes": {"bar": "missed, with an error in a change of 0.63 eV, where 0.5 was allowed and predicting no change gives 1.03", "least_change_taken_as_resolved": "0.65 eV"}}, "failed": {"barrier for electrons": "an error in a change of 1.63 eV, against a bar of 0.50 and 1.60 for predicting no change"}}, "known_limit": "Against 12 measured cases on GaN and SiC, ten of this method's conduction edges were within about 0.8 eV, as often high as low. MgO's was about 3 eV too low, and that of an oxide of Al and Ti 1.5 eV too high. So a change in the barrier for electrons between insulators was no better than predicting none. Where our DFT code holds a lanthanide's 4f shell in the core, it uses pslibrary's PAW files with an added f projector. That projector was set by agreement with VASP, so a repeat in VASP isn't wholly independent.", "caveats": ["The learned potential treated Tb as Y. DFT has Tb with its 4f shell in the core, so the edges leave out any 4f levels.", "By our own rule, a cell is partly crystallised if its cations' strongest Bragg peak is over half a perfect crystal's. Glassy ones have 0.15 to 0.4 of it, and some lie between.", "The hybrid's gaps of these glasses can miss those of real films by about 2 eV either way. Silica's is 9.9 eV against a measured 8.9 (Afanas'ev and Stesmans, 2000), and MgO's barriers on GaN are 2.3 eV for holes and 0.1 for electrons, against a measured 1.2 and 2.8 (Supardan and colleagues, 2019)."], "quench_ps": 13.8, "partly_crystallised": false, "strongest_bragg_peak_of_the_cations": 0.26, "barriers_ev": {"electrons": 1.286, "holes": 0.719}, "r2scan_gap_at_one_k_point_ev": 2.027, "largest_force_left_ev_angstrom": 0.116, "structure_from_learned_potential": {"lattice_angstrom": [[9.567, 5.524, 0.0], [-9.567, 5.524, 0.0], [0.0, 0.0, 45.885]], "sites_fractional": [["Ga", 0.0086, 0.497, 0.6134], ["Ga", 0.1683, 0.8307, 0.6114], ["Ga", 0.0063, 0.0014, 0.6127], ["Ga", 0.1678, 0.3311, 0.6112], ["Ga", 0.3385, 0.6711, 0.6101], ["Ga", 0.34, 0.1616, 0.6099], ["Ga", 0.4908, 0.491, 0.612], ["Ga", 0.67, 0.8292, 0.6129], ["Ga", 0.5061, 0.0009, 0.6109], ["Ga", 0.6717, 0.3425, 0.6101], ["Ga", 0.8401, 0.6689, 0.6128], ["Ga", 0.834, 0.1631, 0.6098], ["N", 0.1678, 0.6639, 0.5974], ["N", 0.3365, 0.9937, 0.5967], ["N", 0.1729, 0.1672, 0.5975], ["N", 0.3317, 0.4998, 0.5971], ["N", 0.5085, 0.8355, 0.5972], ["N", 0.5014, 0.3335, 0.5965], ["N", 0.6661, 0.6595, 0.5995], ["N", 0.836, 0.9953, 0.5978], ["N", 0.6698, 0.1716, 0.5975], ["N", 0.8445, 0.5049, 0.5982], ["N", 0.0025, 0.8336, 0.5977], ["N", 0.0014, 0.3303, 0.5973], ["Ga", 0.1662, 0.666, 0.555], ["Ga", 0.3335, 0.9987, 0.5546], ["Ga", 0.1671, 0.1666, 0.5551], ["Ga", 0.3331, 0.4998, 0.5548], ["Ga", 0.5016, 0.8338, 0.5548], ["Ga", 0.5, 0.3337, 0.5545], ["Ga", 0.6667, 0.6656, 0.5559], ["Ga", 0.8337, 0.9986, 0.5552], ["Ga", 0.6668, 0.1674, 0.5548], ["Ga", 0.8358, 0.5014, 0.5553], ["Ga", 0.0002, 0.8335, 0.5553], ["Ga", 0.0005, 0.3337, 0.5549], ["N", 0.0, 0.5, 0.5409], ["N", 0.1667, 0.8333, 0.5409], ["N", 0.0, 0.0, 0.5409], ["N", 0.1667, 0.3333, 0.5409], ["N", 0.3333, 0.6667, 0.5409], ["N", 0.3333, 0.1667, 0.5409], ["N", 0.5, 0.5, 0.5409], ["N", 0.6667, 0.8333, 0.5409], ["N", 0.5, 0.0, 0.5409], ["N", 0.6667, 0.3333, 0.5409], ["N", 0.8333, 0.6667, 0.5409], ["N", 0.8333, 0.1667, 0.5409], ["Ga", 0.0, 0.5, 0.4983], ["Ga", 0.1667, 0.8333, 0.4983], ["Ga", 0.0, 0.0, 0.4983], ["Ga", 0.1667, 0.3333, 0.4983], ["Ga", 0.3333, 0.6667, 0.4983], ["Ga", 0.3333, 0.1667, 0.4983], ["Ga", 0.5, 0.5, 0.4983], ["Ga", 0.6667, 0.8333, 0.4983], ["Ga", 0.5, 0.0, 0.4983], ["Ga", 0.6667, 0.3333, 0.4983], ["Ga", 0.8333, 0.6667, 0.4983], ["Ga", 0.8333, 0.1667, 0.4983], ["N", 0.1667, 0.6667, 0.4843], ["N", 0.3333, 1.0, 0.4843], ["N", 0.1667, 0.1667, 0.4843], ["N", 0.3333, 0.5, 0.4843], ["N", 0.5, 0.8333, 0.4843], ["N", 0.5, 0.3333, 0.4843], ["N", 0.6667, 0.6667, 0.4843], ["N", 0.8333, 1.0, 0.4843], ["N", 0.6667, 0.1667, 0.4843], ["N", 0.8333, 0.5, 0.4843], ["N", 0.0, 0.8333, 0.4843], ["N", 1.0, 0.3333, 0.4843], ["Ga", 0.1667, 0.6667, 0.4417], ["Ga", 0.3333, 1.0, 0.4417], ["Ga", 0.1667, 0.1667, 0.4417], ["Ga", 0.3333, 0.5, 0.4417], ["Ga", 0.5, 0.8333, 0.4417], ["Ga", 0.5, 0.3333, 0.4417], ["Ga", 0.6667, 0.6667, 0.4417], ["Ga", 0.8333, 1.0, 0.4417], ["Ga", 0.6667, 0.1667, 0.4417], ["Ga", 0.8333, 0.5, 0.4417], ["Ga", 0.0, 0.8333, 0.4417], ["Ga", 1.0, 0.3333, 0.4417], ["N", 0.0, 0.5, 0.4277], ["N", 0.1667, 0.8333, 0.4277], ["N", 0.0, 0.0, 0.4277], ["N", 0.1667, 0.3333, 0.4277], ["N", 0.3333, 0.6667, 0.4277], ["N", 0.3333, 0.1667, 0.4277], ["N", 0.5, 0.5, 0.4277], ["N", 0.6667, 0.8333, 0.4277], ["N", 0.5, 0.0, 0.4277], ["N", 0.6667, 0.3333, 0.4277], ["N", 0.8333, 0.6667, 0.4277], ["N", 0.8333, 0.1667, 0.4277], ["Ga", 0.0, 0.5, 0.3851], ["Ga", 0.1667, 0.8333, 0.3851], ["Ga", 0.0, 0.0, 0.3851], ["Ga", 0.1667, 0.3333, 0.3851], ["Ga", 0.3333, 0.6667, 0.3851], ["Ga", 0.3333, 0.1667, 0.3851], ["Ga", 0.5, 0.5, 0.3851], ["Ga", 0.6667, 0.8333, 0.3851], ["Ga", 0.5, 0.0, 0.3851], ["Ga", 0.6667, 0.3333, 0.3851], ["Ga", 0.8333, 0.6667, 0.3851], ["Ga", 0.8333, 0.1667, 0.3851], ["N", 0.1667, 0.6667, 0.3711], ["N", 0.3333, 1.0, 0.3711], ["N", 0.1667, 0.1667, 0.3711], ["N", 0.3333, 0.5, 0.3711], ["N", 0.5, 0.8333, 0.3711], ["N", 0.5, 0.3333, 0.3711], ["N", 0.6667, 0.6667, 0.3711], ["N", 0.8333, 1.0, 0.3711], ["N", 0.6667, 0.1667, 0.3711], ["N", 0.8333, 0.5, 0.3711], ["N", 0.0, 0.8333, 0.3711], ["N", 1.0, 0.3333, 0.3711], ["H", 0.3333, 1.0, 0.3489], ["H", 0.1667, 0.1667, 0.3489], ["H", 0.3333, 0.5, 0.3489], ["H", 0.5, 0.8333, 0.3489], ["H", 0.6667, 0.6667, 0.3489], ["H", 0.6667, 0.1667, 0.3489], ["H", 0.8333, 0.5, 0.3489], ["H", 0.0, 0.8333, 0.3489], ["H", 1.0, 0.3333, 0.3489], ["Ga", 0.9959, 0.4988, 1.0], ["Ga", 0.166, 0.8328, 0.0008], ["Ga", 0.0014, 0.0026, 0.0086], ["Ga", 0.1692, 0.3473, 0.9976], ["Ga", 0.3405, 0.6738, 0.0008], ["Ga", 0.3297, 0.1648, 0.9979], ["Ga", 0.497, 0.5032, 0.9962], ["Ga", 0.6687, 0.8329, 0.0003], ["Ga", 0.4981, 0.0061, 0.0014], ["Ga", 0.6677, 0.3367, 0.0068], ["Ga", 0.826, 0.6659, 0.9979], ["Ga", 0.8376, 0.1678, 0.9985], ["N", 0.1663, 0.6656, 0.0138], ["N", 0.3295, 0.0023, 0.0148], ["N", 0.1677, 0.1749, 0.0129], ["N", 0.3354, 0.5029, 0.0141], ["N", 0.5072, 0.8437, 0.015], ["N", 0.4967, 0.3329, 0.0124], ["N", 0.6618, 0.6638, 0.0137], ["N", 0.8338, 0.0019, 0.0152], ["N", 0.6719, 0.1707, 0.0139], ["N", 0.8322, 0.5051, 0.015], ["N", 0.9958, 0.8313, 0.0141], ["N", 0.0001, 0.3341, 0.0138], ["Ga", 0.1671, 0.6661, 0.0563], ["Ga", 0.3328, 0.0004, 0.0568], ["Ga", 0.1692, 0.1706, 0.0568], ["Ga", 0.3341, 0.5004, 0.0561], ["Ga", 0.5009, 0.8343, 0.0569], ["Ga", 0.498, 0.3339, 0.0563], ["Ga", 0.6656, 0.6656, 0.0559], ["Ga", 0.8312, 0.0001, 0.0577], ["Ga", 0.6677, 0.1658, 0.0571], ["Ga", 0.8349, 0.5022, 0.0574], ["Ga", 0.9991, 0.8307, 0.0573], ["Ga", 0.0005, 0.3333, 0.0561], ["N", 0.0, 0.5, 0.0706], ["N", 0.1667, 0.8333, 0.0706], ["N", 0.0, 0.0, 0.0706], ["N", 0.1667, 0.3333, 0.0706], ["N", 0.3333, 0.6667, 0.0706], ["N", 0.3333, 0.1667, 0.0706], ["N", 0.5, 0.5, 0.0706], ["N", 0.6667, 0.8333, 0.0706], ["N", 0.5, 0.0, 0.0706], ["N", 0.6667, 0.3333, 0.0706], ["N", 0.8333, 0.6667, 0.0706], ["N", 0.8333, 0.1667, 0.0706], ["Ga", 0.0, 0.5, 0.1132], ["Ga", 0.1667, 0.8333, 0.1132], ["Ga", 0.0, 0.0, 0.1132], ["Ga", 0.1667, 0.3333, 0.1132], ["Ga", 0.3333, 0.6667, 0.1132], ["Ga", 0.3333, 0.1667, 0.1132], ["Ga", 0.5, 0.5, 0.1132], ["Ga", 0.6667, 0.8333, 0.1132], ["Ga", 0.5, 0.0, 0.1132], ["Ga", 0.6667, 0.3333, 0.1132], ["Ga", 0.8333, 0.6667, 0.1132], ["Ga", 0.8333, 0.1667, 0.1132], ["N", 0.1667, 0.6667, 0.1272], ["N", 0.3333, 1.0, 0.1272], ["N", 0.1667, 0.1667, 0.1272], ["N", 0.3333, 0.5, 0.1272], ["N", 0.5, 0.8333, 0.1272], ["N", 0.5, 0.3333, 0.1272], ["N", 0.6667, 0.6667, 0.1272], ["N", 0.8333, 1.0, 0.1272], ["N", 0.6667, 0.1667, 0.1272], ["N", 0.8333, 0.5, 0.1272], ["N", 0.0, 0.8333, 0.1272], ["N", 1.0, 0.3333, 0.1272], ["Ga", 0.1667, 0.6667, 0.1698], ["Ga", 0.3333, 1.0, 0.1698], ["Ga", 0.1667, 0.1667, 0.1698], ["Ga", 0.3333, 0.5, 0.1698], ["Ga", 0.5, 0.8333, 0.1698], ["Ga", 0.5, 0.3333, 0.1698], ["Ga", 0.6667, 0.6667, 0.1698], ["Ga", 0.8333, 1.0, 0.1698], ["Ga", 0.6667, 0.1667, 0.1698], ["Ga", 0.8333, 0.5, 0.1698], ["Ga", 0.0, 0.8333, 0.1698], ["Ga", 1.0, 0.3333, 0.1698], ["N", 0.0, 0.5, 0.1838], ["N", 0.1667, 0.8333, 0.1838], ["N", 0.0, 0.0, 0.1838], ["N", 0.1667, 0.3333, 0.1838], ["N", 0.3333, 0.6667, 0.1838], ["N", 0.3333, 0.1667, 0.1838], ["N", 0.5, 0.5, 0.1838], ["N", 0.6667, 0.8333, 0.1838], ["N", 0.5, 0.0, 0.1838], ["N", 0.6667, 0.3333, 0.1838], ["N", 0.8333, 0.6667, 0.1838], ["N", 0.8333, 0.1667, 0.1838], ["Ga", 0.0, 0.5, 0.2264], ["Ga", 0.1667, 0.8333, 0.2264], ["Ga", 0.0, 0.0, 0.2264], ["Ga", 0.1667, 0.3333, 0.2264], ["Ga", 0.3333, 0.6667, 0.2264], ["Ga", 0.3333, 0.1667, 0.2264], ["Ga", 0.5, 0.5, 0.2264], ["Ga", 0.6667, 0.8333, 0.2264], ["Ga", 0.5, 0.0, 0.2264], ["Ga", 0.6667, 0.3333, 0.2264], ["Ga", 0.8333, 0.6667, 0.2264], ["Ga", 0.8333, 0.1667, 0.2264], ["N", 0.1667, 0.6667, 0.2404], ["N", 0.3333, 1.0, 0.2404], ["N", 0.1667, 0.1667, 0.2404], ["N", 0.3333, 0.5, 0.2404], ["N", 0.5, 0.8333, 0.2404], ["N", 0.5, 0.3333, 0.2404], ["N", 0.6667, 0.6667, 0.2404], ["N", 0.8333, 1.0, 0.2404], ["N", 0.6667, 0.1667, 0.2404], ["N", 0.8333, 0.5, 0.2404], ["N", 0.0, 0.8333, 0.2404], ["N", 1.0, 0.3333, 0.2404], ["H", 0.3333, 1.0, 0.2626], ["H", 0.1667, 0.1667, 0.2626], ["H", 0.3333, 0.5, 0.2626], ["H", 0.5, 0.8333, 0.2626], ["H", 0.6667, 0.6667, 0.2626], ["H", 0.6667, 0.1667, 0.2626], ["H", 0.8333, 0.5, 0.2626], ["H", 0.0, 0.8333, 0.2626], ["H", 1.0, 0.3333, 0.2626], ["O", 0.4914, 0.0859, 0.8815], ["O", 0.1481, 0.8635, 0.899], ["Tb", 0.9633, 0.5066, 0.8692], ["Tb", 0.3839, 0.0726, 0.7397], ["Tb", 0.0352, 0.8532, 0.6819], ["Tb", 0.3561, 0.5581, 0.8548], ["O", 0.8477, 0.388, 0.7598], ["O", 0.453, 0.4793, 0.6525], ["Tb", 0.6735, 0.8367, 0.8705], ["Tb", 0.0574, 0.1247, 0.7446], ["Tb", 0.2235, 0.1849, 0.675], ["O", 0.2846, 0.6794, 0.7121], ["O", 0.4939, 0.0303, 0.962], ["O", 0.2476, 0.417, 0.8911], ["O", 0.4115, 0.2239, 0.7055], ["O", 0.7759, 0.7963, 0.8333], ["O", 0.1305, 0.0673, 0.8491], ["O", 0.162, 0.3278, 0.652], ["O", 0.8276, 0.8189, 0.9001], ["Tb", 0.7496, 0.177, 0.7396], ["Tb", 0.3051, 0.6032, 0.9234], ["O", 0.4182, 0.1983, 0.8198], ["O", 0.0919, 0.0336, 0.7088], ["Tb", 0.1162, 0.6882, 0.8108], ["Tb", 0.8122, 0.9841, 0.804], ["Tb", 0.3409, 0.8505, 0.6778], ["O", 0.5275, 0.0099, 0.6515], ["O", 0.1831, 0.3878, 0.9575], ["O", 0.8574, 0.0606, 0.8507], ["O", 0.7137, 0.9992, 0.9047], ["O", 0.287, 0.9061, 0.7717], ["O", 0.3937, 0.7068, 0.9634], ["Tb", 0.9983, 0.8632, 0.8688], ["Tb", 0.6547, 0.5824, 0.9213], ["Tb", 0.9941, 0.6599, 0.9335], ["O", 0.2045, 0.3366, 0.7106], ["O", 0.5444, 0.0308, 0.7092], ["O", 0.6766, 0.3856, 0.6495], ["Tb", 0.429, 0.6943, 0.7501], ["Tb", 0.5594, 0.9025, 0.9402], ["O", 0.1538, 0.832, 0.9615], ["O", 0.706, 0.8486, 0.9612], ["O", 0.955, 0.473, 0.9617], ["O", 0.2629, 0.8966, 0.828], ["O", 0.2166, 0.6136, 0.775], ["Tb", 0.69, 0.9869, 0.6784], ["Tb", 0.7178, 0.1456, 0.8678], ["O", 0.9631, 0.6838, 0.8428], ["O", 0.1985, 0.6298, 0.8534], ["Tb", 0.3101, 0.9821, 0.9331], ["O", 0.8156, 0.6517, 0.9585], ["O", 0.5726, 0.1453, 0.7689], ["O", 0.6801, 0.1067, 0.8206], ["Tb", 0.079, 0.3928, 0.7899], ["Tb", 0.073, 0.2204, 0.8654], ["O", 0.8299, 0.1449, 0.6497], ["Tb", 0.4305, 0.4049, 0.7284], ["O", 0.9594, 0.6609, 0.7125], ["O", 0.0678, 0.1583, 0.9131], ["O", 0.5904, 0.8736, 0.7763], ["Tb", 0.977, 0.2796, 0.6801], ["Tb", 0.9902, 0.3346, 0.9315], ["Tb", 0.3031, 0.5314, 0.6788], ["O", 0.5129, 0.6664, 0.8989], ["Tb", 0.8776, 0.9862, 0.9309], ["O", 0.0917, 0.5521, 0.9119], ["O", 0.6603, 0.4697, 0.7899], ["O", 0.7928, 0.3001, 0.6978], ["Tb", 0.1459, 0.7291, 0.741], ["Tb", 0.7281, 0.3071, 0.8019], ["O", 0.3483, 0.6944, 0.6496], ["O", 0.7169, 0.3644, 0.8499], ["O", 0.4912, 0.6154, 0.7083], ["O", 0.9209, 0.2985, 0.8846], ["Tb", 0.6391, 0.6163, 0.6742], ["O", 0.2181, 0.3726, 0.8235], ["O", 0.4843, 0.4859, 0.9567], ["O", 0.838, 0.5709, 0.8989], ["O", 0.85, 0.6802, 0.6545], ["O", 0.0144, 0.4751, 0.6546], ["O", 0.0017, 0.996, 0.7843], ["O", 0.2919, 0.2057, 0.7642], ["Tb", 0.3049, 0.3109, 0.9299], ["O", 0.6714, 0.8142, 0.654], ["O", 0.9633, 0.4405, 0.8187], ["O", 0.5164, 0.4914, 0.8425], ["O", 0.4912, 0.8232, 0.8462], ["Tb", 0.48, 0.9591, 0.8016], ["O", 0.9176, 0.1856, 0.773], ["Tb", 0.8607, 0.5034, 0.6778], ["Tb", 0.2024, 0.037, 0.8054], ["Tb", 0.8048, 0.5518, 0.7504], ["O", 0.8539, 0.1494, 0.9593], ["O", 0.2332, 0.9023, 0.7103], ["Tb", 0.7414, 0.5896, 0.8301], ["O", 0.3679, 0.1535, 0.649], ["O", 0.2981, 0.1483, 0.9584], ["O", 0.986, 0.6922, 0.7755], ["O", 0.4269, 0.516, 0.7668], ["O", 0.4928, 0.3666, 0.9053], ["O", 0.6607, 0.4947, 0.7114], ["O", 0.0376, 0.0134, 0.6519], ["Tb", 0.4992, 0.2753, 0.8645], ["Tb", 0.3296, 0.8563, 0.8696], ["O", 0.8628, 0.0974, 0.7115], ["Tb", 0.5545, 0.2043, 0.6758], ["Tb", 0.4173, 0.3775, 0.8011], ["O", 0.1674, 0.8234, 0.6514], ["O", 0.3709, 0.8248, 0.9148]]}, "structure_after_r2scan": {"lattice_angstrom": [[9.567, 5.524, 0.0], [-9.567, 5.524, 0.0], [0.0, 0.0, 45.885]], "sites_fractional": [["Ga", 0.0061, 0.4966, 0.6131], ["Ga", 0.1662, 0.8309, 0.6112], ["Ga", 0.0032, 0.0002, 0.6121], ["Ga", 0.1657, 0.331, 0.6108], ["Ga", 0.3368, 0.6717, 0.6099], ["Ga", 0.3379, 0.1621, 0.6096], ["Ga", 0.4893, 0.4913, 0.6116], ["Ga", 0.6681, 0.8291, 0.6126], ["Ga", 0.5038, 0.0014, 0.6109], ["Ga", 0.669, 0.3409, 0.6098], ["Ga", 0.8369, 0.6676, 0.6124], ["Ga", 0.8325, 0.1624, 0.6095], ["N", 0.1659, 0.664, 0.5974], ["N", 0.3347, 0.994, 0.5965], ["N", 0.1707, 0.1669, 0.5973], ["N", 0.33, 0.5004, 0.597], ["N", 0.507, 0.8363, 0.5971], ["N", 0.4996, 0.3337, 0.5962], ["N", 0.6641, 0.6596, 0.599], ["N", 0.8338, 0.9948, 0.5974], ["N", 0.6684, 0.1711, 0.5973], ["N", 0.8423, 0.504, 0.5981], ["N", 0.0003, 0.8326, 0.5974], ["N", 0.9995, 0.3302, 0.5971], ["Ga", 0.1659, 0.666, 0.5551], ["Ga", 0.3334, 0.9987, 0.5546], ["Ga", 0.1669, 0.1666, 0.555], ["Ga", 0.3328, 0.4999, 0.5548], ["Ga", 0.5015, 0.8341, 0.5549], ["Ga", 0.4998, 0.3337, 0.5544], ["Ga", 0.6664, 0.6656, 0.5557], ["Ga", 0.8334, 0.9985, 0.5551], ["Ga", 0.6666, 0.1672, 0.5548], ["Ga", 0.8356, 0.5014, 0.5554], ["Ga", 1.0, 0.8333, 0.5552], ["Ga", 0.0002, 0.3337, 0.5548], ["N", 0.0, 0.5, 0.5409], ["N", 0.1667, 0.8333, 0.5409], ["N", 0.0, 0.0, 0.5409], ["N", 0.1667, 0.3333, 0.5409], ["N", 0.3333, 0.6667, 0.5409], ["N", 0.3333, 0.1667, 0.5409], ["N", 0.5, 0.5, 0.5409], ["N", 0.6667, 0.8333, 0.5409], ["N", 0.5, 0.0, 0.5409], ["N", 0.6667, 0.3333, 0.5409], ["N", 0.8333, 0.6667, 0.5409], ["N", 0.8333, 0.1667, 0.5409], ["Ga", 0.0, 0.5, 0.4983], ["Ga", 0.1667, 0.8333, 0.4983], ["Ga", 0.0, 0.0, 0.4983], ["Ga", 0.1667, 0.3333, 0.4983], ["Ga", 0.3333, 0.6667, 0.4983], ["Ga", 0.3333, 0.1667, 0.4983], ["Ga", 0.5, 0.5, 0.4983], ["Ga", 0.6667, 0.8333, 0.4983], ["Ga", 0.5, 0.0, 0.4983], ["Ga", 0.6667, 0.3333, 0.4983], ["Ga", 0.8333, 0.6667, 0.4983], ["Ga", 0.8333, 0.1667, 0.4983], ["N", 0.1667, 0.6667, 0.4843], ["N", 0.3333, 1.0, 0.4843], ["N", 0.1667, 0.1667, 0.4843], ["N", 0.3333, 0.5, 0.4843], ["N", 0.5, 0.8333, 0.4843], ["N", 0.5, 0.3333, 0.4843], ["N", 0.6667, 0.6667, 0.4843], ["N", 0.8333, 1.0, 0.4843], ["N", 0.6667, 0.1667, 0.4843], ["N", 0.8333, 0.5, 0.4843], ["N", 0.0, 0.8333, 0.4843], ["N", 1.0, 0.3333, 0.4843], ["Ga", 0.1667, 0.6667, 0.4417], ["Ga", 0.3333, 1.0, 0.4417], ["Ga", 0.1667, 0.1667, 0.4417], ["Ga", 0.3333, 0.5, 0.4417], ["Ga", 0.5, 0.8333, 0.4417], ["Ga", 0.5, 0.3333, 0.4417], ["Ga", 0.6667, 0.6667, 0.4417], ["Ga", 0.8333, 1.0, 0.4417], ["Ga", 0.6667, 0.1667, 0.4417], ["Ga", 0.8333, 0.5, 0.4417], ["Ga", 0.0, 0.8333, 0.4417], ["Ga", 1.0, 0.3333, 0.4417], ["N", 0.0, 0.5, 0.4277], ["N", 0.1667, 0.8333, 0.4277], ["N", 0.0, 0.0, 0.4277], ["N", 0.1667, 0.3333, 0.4277], ["N", 0.3333, 0.6667, 0.4277], ["N", 0.3333, 0.1667, 0.4277], ["N", 0.5, 0.5, 0.4277], ["N", 0.6667, 0.8333, 0.4277], ["N", 0.5, 0.0, 0.4277], ["N", 0.6667, 0.3333, 0.4277], ["N", 0.8333, 0.6667, 0.4277], ["N", 0.8333, 0.1667, 0.4277], ["Ga", 0.0, 0.5, 0.3851], ["Ga", 0.1667, 0.8333, 0.3851], ["Ga", 0.0, 0.0, 0.3851], ["Ga", 0.1667, 0.3333, 0.3851], ["Ga", 0.3333, 0.6667, 0.3851], ["Ga", 0.3333, 0.1667, 0.3851], ["Ga", 0.5, 0.5, 0.3851], ["Ga", 0.6667, 0.8333, 0.3851], ["Ga", 0.5, 0.0, 0.3851], ["Ga", 0.6667, 0.3333, 0.3851], ["Ga", 0.8333, 0.6667, 0.3851], ["Ga", 0.8333, 0.1667, 0.3851], ["N", 0.1667, 0.6667, 0.3711], ["N", 0.3333, 1.0, 0.3711], ["N", 0.1667, 0.1667, 0.3711], ["N", 0.3333, 0.5, 0.3711], ["N", 0.5, 0.8333, 0.3711], ["N", 0.5, 0.3333, 0.3711], ["N", 0.6667, 0.6667, 0.3711], ["N", 0.8333, 1.0, 0.3711], ["N", 0.6667, 0.1667, 0.3711], ["N", 0.8333, 0.5, 0.3711], ["N", 0.0, 0.8333, 0.3711], ["N", 1.0, 0.3333, 0.3711], ["H", 0.3333, 1.0, 0.3489], ["H", 0.1667, 0.1667, 0.3489], ["H", 0.3333, 0.5, 0.3489], ["H", 0.5, 0.8333, 0.3489], ["H", 0.6667, 0.6667, 0.3489], ["H", 0.6667, 0.1667, 0.3489], ["H", 0.8333, 0.5, 0.3489], ["H", 0.0, 0.8333, 0.3489], ["H", 1.0, 0.3333, 0.3489], ["Ga", 0.9943, 0.4969, 0.9999], ["Ga", 0.1653, 0.8319, 0.0003], ["Ga", 0.0009, 0.0022, 0.0083], ["Ga", 0.1677, 0.3457, 0.998], ["Ga", 0.3389, 0.6722, 0.0012], ["Ga", 0.3283, 0.1632, 0.9981], ["Ga", 0.4952, 0.5014, 0.9964], ["Ga", 0.6669, 0.8305, 0.0005], ["Ga", 0.4964, 0.006, 0.0013], ["Ga", 0.6675, 0.3362, 0.0061], ["Ga", 0.8246, 0.6649, 0.9979], ["Ga", 0.835, 0.1653, 0.9985], ["N", 0.1649, 0.6644, 0.0137], ["N", 0.3281, 0.0009, 0.0149], ["N", 0.1671, 0.1744, 0.0131], ["N", 0.3342, 0.5018, 0.0143], ["N", 0.5062, 0.8434, 0.0149], ["N", 0.4962, 0.3316, 0.0125], ["N", 0.6606, 0.662, 0.0139], ["N", 0.8327, 0.0001, 0.0152], ["N", 0.6704, 0.17, 0.0139], ["N", 0.8316, 0.5044, 0.0149], ["N", 0.9954, 0.8309, 0.0139], ["N", 0.9981, 0.3321, 0.0139], ["Ga", 0.1667, 0.6659, 0.0562], ["Ga", 0.3325, 0.0002, 0.0567], ["Ga", 0.169, 0.1705, 0.0567], ["Ga", 0.3339, 0.5002, 0.0561], ["Ga", 0.5009, 0.8345, 0.0567], ["Ga", 0.498, 0.3338, 0.0561], ["Ga", 0.6654, 0.6652, 0.0559], ["Ga", 0.8311, 0.9999, 0.0575], ["Ga", 0.6675, 0.1659, 0.0569], ["Ga", 0.8346, 0.502, 0.0572], ["Ga", 0.9991, 0.8306, 0.057], ["Ga", 0.0003, 0.3331, 0.056], ["N", 0.0, 0.5, 0.0706], ["N", 0.1667, 0.8333, 0.0706], ["N", 0.0, 0.0, 0.0706], ["N", 0.1667, 0.3333, 0.0706], ["N", 0.3333, 0.6667, 0.0706], ["N", 0.3333, 0.1667, 0.0706], ["N", 0.5, 0.5, 0.0706], ["N", 0.6667, 0.8333, 0.0706], ["N", 0.5, 0.0, 0.0706], ["N", 0.6667, 0.3333, 0.0706], ["N", 0.8333, 0.6667, 0.0706], ["N", 0.8333, 0.1667, 0.0706], ["Ga", 0.0, 0.5, 0.1132], ["Ga", 0.1667, 0.8333, 0.1132], ["Ga", 0.0, 0.0, 0.1132], ["Ga", 0.1667, 0.3333, 0.1132], ["Ga", 0.3333, 0.6667, 0.1132], ["Ga", 0.3333, 0.1667, 0.1132], ["Ga", 0.5, 0.5, 0.1132], ["Ga", 0.6667, 0.8333, 0.1132], ["Ga", 0.5, 0.0, 0.1132], ["Ga", 0.6667, 0.3333, 0.1132], ["Ga", 0.8333, 0.6667, 0.1132], ["Ga", 0.8333, 0.1667, 0.1132], ["N", 0.1667, 0.6667, 0.1272], ["N", 0.3333, 1.0, 0.1272], ["N", 0.1667, 0.1667, 0.1272], ["N", 0.3333, 0.5, 0.1272], ["N", 0.5, 0.8333, 0.1272], ["N", 0.5, 0.3333, 0.1272], ["N", 0.6667, 0.6667, 0.1272], ["N", 0.8333, 1.0, 0.1272], ["N", 0.6667, 0.1667, 0.1272], ["N", 0.8333, 0.5, 0.1272], ["N", 0.0, 0.8333, 0.1272], ["N", 1.0, 0.3333, 0.1272], ["Ga", 0.1667, 0.6667, 0.1698], ["Ga", 0.3333, 1.0, 0.1698], ["Ga", 0.1667, 0.1667, 0.1698], ["Ga", 0.3333, 0.5, 0.1698], ["Ga", 0.5, 0.8333, 0.1698], ["Ga", 0.5, 0.3333, 0.1698], ["Ga", 0.6667, 0.6667, 0.1698], ["Ga", 0.8333, 1.0, 0.1698], ["Ga", 0.6667, 0.1667, 0.1698], ["Ga", 0.8333, 0.5, 0.1698], ["Ga", 0.0, 0.8333, 0.1698], ["Ga", 1.0, 0.3333, 0.1698], ["N", 0.0, 0.5, 0.1838], ["N", 0.1667, 0.8333, 0.1838], ["N", 0.0, 0.0, 0.1838], ["N", 0.1667, 0.3333, 0.1838], ["N", 0.3333, 0.6667, 0.1838], ["N", 0.3333, 0.1667, 0.1838], ["N", 0.5, 0.5, 0.1838], ["N", 0.6667, 0.8333, 0.1838], ["N", 0.5, 0.0, 0.1838], ["N", 0.6667, 0.3333, 0.1838], ["N", 0.8333, 0.6667, 0.1838], ["N", 0.8333, 0.1667, 0.1838], ["Ga", 0.0, 0.5, 0.2264], ["Ga", 0.1667, 0.8333, 0.2264], ["Ga", 0.0, 0.0, 0.2264], ["Ga", 0.1667, 0.3333, 0.2264], ["Ga", 0.3333, 0.6667, 0.2264], ["Ga", 0.3333, 0.1667, 0.2264], ["Ga", 0.5, 0.5, 0.2264], ["Ga", 0.6667, 0.8333, 0.2264], ["Ga", 0.5, 0.0, 0.2264], ["Ga", 0.6667, 0.3333, 0.2264], ["Ga", 0.8333, 0.6667, 0.2264], ["Ga", 0.8333, 0.1667, 0.2264], ["N", 0.1667, 0.6667, 0.2404], ["N", 0.3333, 1.0, 0.2404], ["N", 0.1667, 0.1667, 0.2404], ["N", 0.3333, 0.5, 0.2404], ["N", 0.5, 0.8333, 0.2404], ["N", 0.5, 0.3333, 0.2404], ["N", 0.6667, 0.6667, 0.2404], ["N", 0.8333, 1.0, 0.2404], ["N", 0.6667, 0.1667, 0.2404], ["N", 0.8333, 0.5, 0.2404], ["N", 0.0, 0.8333, 0.2404], ["N", 1.0, 0.3333, 0.2404], ["H", 0.3333, 1.0, 0.2626], ["H", 0.1667, 0.1667, 0.2626], ["H", 0.3333, 0.5, 0.2626], ["H", 0.5, 0.8333, 0.2626], ["H", 0.6667, 0.6667, 0.2626], ["H", 0.6667, 0.1667, 0.2626], ["H", 0.8333, 0.5, 0.2626], ["H", 0.0, 0.8333, 0.2626], ["H", 1.0, 0.3333, 0.2626], ["O", 0.4769, 0.0734, 0.8823], ["O", 0.1378, 0.8524, 0.8994], ["Tb", 0.9527, 0.4964, 0.8693], ["Tb", 0.3681, 0.062, 0.7404], ["Tb", 0.0244, 0.8461, 0.6816], ["Tb", 0.3482, 0.5488, 0.8556], ["O", 0.8253, 0.3807, 0.7579], ["O", 0.4495, 0.4815, 0.6518], ["Tb", 0.6628, 0.8265, 0.8703], ["Tb", 0.0442, 0.1203, 0.7445], ["Tb", 0.2109, 0.1776, 0.6747], ["O", 0.2672, 0.6688, 0.7115], ["O", 0.4913, 0.0313, 0.9621], ["O", 0.2371, 0.4066, 0.8917], ["O", 0.391, 0.2108, 0.7058], ["O", 0.7622, 0.7865, 0.8323], ["O", 0.124, 0.0614, 0.8495], ["O", 0.1567, 0.3259, 0.6513], ["O", 0.8162, 0.8064, 0.8999], ["Tb", 0.7355, 0.1686, 0.7394], ["Tb", 0.2986, 0.5955, 0.9242], ["O", 0.4134, 0.1867, 0.8185], ["O", 0.0769, 0.0255, 0.7088], ["Tb", 0.1034, 0.6797, 0.8103], ["Tb", 0.7969, 0.9767, 0.8041], ["Tb", 0.335, 0.8494, 0.6784], ["O", 0.5224, 0.0127, 0.6513], ["O", 0.1769, 0.3827, 0.9579], ["O", 0.846, 0.0492, 0.851], ["O", 0.707, 0.9896, 0.9048], ["O", 0.2666, 0.8918, 0.7726], ["O", 0.3914, 0.7017, 0.9639], ["Tb", 0.9898, 0.8556, 0.8689], ["Tb", 0.6489, 0.5744, 0.9213], ["Tb", 0.9913, 0.6558, 0.9334], ["O", 0.1918, 0.3289, 0.7103], ["O", 0.528, 0.0215, 0.7094], ["O", 0.669, 0.3812, 0.6488], ["Tb", 0.4123, 0.6863, 0.7501], ["Tb", 0.5545, 0.8993, 0.941], ["O", 0.1557, 0.8293, 0.9611], ["O", 0.6991, 0.8391, 0.9615], ["O", 0.9495, 0.467, 0.9617], ["O", 0.2468, 0.8875, 0.829], ["O", 0.1982, 0.6016, 0.7743], ["Tb", 0.6825, 0.9864, 0.678], ["Tb", 0.7059, 0.1352, 0.8681], ["O", 0.9519, 0.6747, 0.8432], ["O", 0.187, 0.6172, 0.8525], ["Tb", 0.3094, 0.9829, 0.9319], ["O", 0.8135, 0.65, 0.9586], ["O", 0.5574, 0.1314, 0.7691], ["O", 0.67, 0.0972, 0.8207], ["Tb", 0.0736, 0.3836, 0.7912], ["Tb", 0.0642, 0.2126, 0.866], ["O", 0.8284, 0.1413, 0.6491], ["Tb", 0.4134, 0.3943, 0.7286], ["O", 0.9397, 0.6547, 0.7125], ["O", 0.0614, 0.1484, 0.9134], ["O", 0.5749, 0.8632, 0.7768], ["Tb", 0.9714, 0.2761, 0.6805], ["Tb", 0.9825, 0.3259, 0.9316], ["Tb", 0.2946, 0.5286, 0.6782], ["O", 0.5015, 0.653, 0.8983], ["Tb", 0.8699, 0.975, 0.931], ["O", 0.0852, 0.5443, 0.9114], ["O", 0.6405, 0.4593, 0.7893], ["O", 0.7788, 0.2865, 0.6963], ["Tb", 0.1261, 0.7161, 0.7409], ["Tb", 0.7141, 0.2971, 0.8015], ["O", 0.3447, 0.6958, 0.6494], ["O", 0.7049, 0.3515, 0.8503], ["O", 0.4808, 0.6103, 0.7089], ["O", 0.911, 0.2875, 0.8848], ["Tb", 0.6323, 0.6148, 0.6748], ["O", 0.208, 0.3607, 0.8249], ["O", 0.4787, 0.4795, 0.9571], ["O", 0.8291, 0.5603, 0.8994], ["O", 0.8421, 0.6741, 0.6537], ["O", 0.0095, 0.4733, 0.6543], ["O", 0.99, 0.9937, 0.7846], ["O", 0.2785, 0.1974, 0.7642], ["Tb", 0.2991, 0.3049, 0.9304], ["O", 0.6662, 0.8135, 0.6536], ["O", 0.9498, 0.4311, 0.8179], ["O", 0.507, 0.4798, 0.8429], ["O", 0.4795, 0.8142, 0.8462], ["Tb", 0.466, 0.9507, 0.8026], ["O", 0.9019, 0.1822, 0.773], ["Tb", 0.8506, 0.4954, 0.6775], ["Tb", 0.1902, 0.0292, 0.8054], ["Tb", 0.7833, 0.5442, 0.7501], ["O", 0.8424, 0.14, 0.9593], ["O", 0.2172, 0.8918, 0.7107], ["Tb", 0.7316, 0.5812, 0.8294], ["O", 0.3617, 0.1548, 0.6486], ["O", 0.2907, 0.1415, 0.959], ["O", 0.9649, 0.6814, 0.7762], ["O", 0.4006, 0.503, 0.7672], ["O", 0.4862, 0.3565, 0.9058], ["O", 0.6408, 0.4752, 0.71], ["O", 0.0285, 0.0081, 0.6512], ["Tb", 0.4867, 0.2636, 0.8644], ["Tb", 0.3149, 0.8417, 0.8699], ["O", 0.8547, 0.092, 0.7116], ["Tb", 0.544, 0.2043, 0.6767], ["Tb", 0.4053, 0.368, 0.8013], ["O", 0.1641, 0.8257, 0.6511], ["O", 0.3642, 0.8168, 0.9155]]}, "definitions": "The barrier for holes is the channel's valence edge less the insulator's, and that for electrons is the insulator's conduction edge less the channel's. By our own rule, the glass's valence edge passes over one filled level for every 20 anions, which in oxides usually puts it 0.2 to 0.7 eV under the highest, and with nitrogen can put it further. Its conduction edge passes over up to as many empty levels that are spread over fewer than ten atoms.", "run_times": ["r²SCAN and HSE06 on the channel's crystal in our DFT code (4 atoms): 11 s on 16 vCPUs (Intel Xeon).", "melt, quench and vibrations of the glass with PET-MAD, 6 runs (95 atoms): 2,027 to 2,539 s each on 4 vCPUs (AMD EPYC).", "r²SCAN relaxation of the glass in our DFT code, 6 runs (95 atoms): 109 to 561 s each on 16 vCPUs (AMD EPYC, Intel Xeon).", "levels of the glass in our DFT code, once with HSE06 and twice with dielectric-dependent PBE0, 6 runs (95 atoms): 208 to 405 s each on 16 vCPUs (AMD EPYC).", "melt and quench of the insulator on the channel with PET-MAD, 10 runs (277 atoms): 827 to 2,164 s each on 16 vCPUs (AMD EPYC, Intel Xeon).", "r²SCAN relaxation of the stack in our DFT code, 10 runs (367 atoms): 367 to 754 s each on 16 vCPUs (AMD EPYC, Intel Xeon)."]}